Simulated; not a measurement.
{"material": "amorphous HfTiO₄ on 4H-SiC", "family": "amorphous insulators on GaN and silicon carbide", "design": {"channel": "4H-SiC", "host": "Hf", "guest": "Ti", "share": 0.5, "nitrogen": 0}, "what": "one cell of amorphous HfTiO₄", "formula": "Hf17Ti17O68", "method": "Quenched from the melt with the learned potential PET-MAD, which also gave the vibrations, and relaxed with its cell in r²SCAN (our DFT code). The gap with vibrations is from one snapshot, so its difference from the gap at rest is noisy. A gap is at Γ. It passes over one filled level for every 20 anions, and up to as many empty ones that are spread over fewer than ten atoms. The optical permittivity is from r²SCAN in VASP.", "check_against_measurements": {"summary": "Barriers for holes were compared with 18 photoemission values from three groups, mostly of simple oxides on GaN. A change of insulator within one group's values was 0.63 eV off, against 1.03 eV for predicting no change, but among the metal oxides alone it was hardly better than predicting no change. Barriers for electrons failed the same check (1.6 eV off, no better than no change), and oxynitrides, the interface's own dipole and the other properties are unchecked.", "properties": {"barrier for holes": {"bar": "missed, with an error in a change of 0.63 eV, where 0.5 was allowed and predicting no change gives 1.03", "least_change_taken_as_resolved": "0.65 eV"}}, "failed": {"barrier for electrons": "an error in a change of 1.63 eV, against a bar of 0.50 and 1.60 for predicting no change"}}, "known_limit": "Against 12 measured cases on GaN and SiC, ten of this method's conduction edges were within about 0.8 eV, as often high as low. MgO's was about 3 eV too low, and that of an oxide of Al and Ti 1.5 eV too high. So a change in the barrier for electrons between insulators was no better than predicting none.", "caveats": ["By our own rule, a cell is partly crystallised if its cations' strongest Bragg peak is over half a perfect crystal's. Glassy ones have 0.15 to 0.4 of it, and some lie between.", "The hybrid's gaps of these glasses can miss those of real films by about 2 eV either way. Silica's is 9.9 eV against a measured 8.9 (Afanas'ev and Stesmans, 2000), and MgO's barriers on GaN are 2.3 eV for holes and 0.1 for electrons, against a measured 1.2 and 2.8 (Supardan and colleagues, 2019)."], "quench_ps": 14.1, "partly_crystallised": false, "density_g_cm3": 6.22, "optical_permittivity_zz": 4.417, "gap_ev": {"r2scan": 3.61, "hse06": 4.833, "dielectric_dependent_pbe0": 5.371, "dielectric_dependent_pbe0_with_vibrations": 5.045}, "cations": {"Hf": {"anions_around": 6.412, "median_bond_angstrom": 2.124}, "Ti": {"anions_around": 5.294, "median_bond_angstrom": 1.903}}, "largest_force_left_ev_angstrom": 0.055, "structure_from_learned_potential": {"lattice_angstrom": [[10.966, 0.0, 0.0], [0.0, 10.966, 0.0], [0.0, 0.0, 10.966]], "sites_fractional": [["O", 0.0055, 0.8922, 0.7978], ["Hf", 0.1527, 0.0666, 0.5855], ["Hf", 0.0722, 0.7714, 0.6466], ["O", 0.9822, 0.9229, 0.2868], ["Hf", 0.4963, 0.2318, 0.6514], ["O", 0.4249, 0.3387, 0.3297], ["O", 0.4996, 0.0229, 0.6841], ["Hf", 0.8347, 0.2841, 0.1619], ["O", 0.3631, 0.5632, 0.1736], ["O", 0.7359, 0.4319, 0.8498], ["Ti", 0.8571, 0.909, 0.1709], ["O", 0.6065, 0.6397, 0.6427], ["O", 0.2351, 0.2621, 0.9544], ["O", 0.3196, 0.0173, 0.5015], ["O", 0.5523, 0.8512, 0.8825], ["Ti", 0.9353, 0.5923, 0.1592], ["O", 0.8065, 0.094, 0.4518], ["O", 0.0085, 0.3066, 0.1108], ["Ti", 0.5891, 0.0092, 0.8316], ["O", 0.3628, 0.5695, 0.7081], ["O", 0.7713, 0.9047, 0.0135], ["Hf", 0.3818, 0.1547, 0.3508], ["O", 0.5166, 0.8012, 0.3328], ["O", 0.7636, 0.6936, 0.8571], ["O", 0.4721, 0.3825, 0.0195], ["O", 0.7219, 0.2852, 0.017], ["O", 0.0213, 0.9563, 0.0288], ["O", 0.5226, 0.1892, 0.4691], ["O", 0.3209, 0.0813, 0.8382], ["O", 0.8752, 0.7435, 0.1481], ["Ti", 0.1741, 0.3475, 0.5407], ["Ti", 0.3446, 0.6114, 0.5516], ["Ti", 0.8828, 0.9748, 0.8878], ["O", 0.6364, 0.193, 0.7755], ["O", 0.7458, 0.9711, 0.7928], ["O", 0.1744, 0.7732, 0.189], ["O", 0.0259, 0.9457, 0.5477], ["Ti", 0.1042, 0.2731, 0.2604], ["O", 0.9459, 0.2857, 0.3273], ["Hf", 0.1235, 0.4064, 0.0043], ["O", 0.8155, 0.4751, 0.1242], ["O", 0.1153, 0.1135, 0.7594], ["O", 0.2715, 0.5201, 0.9431], ["O", 0.4895, 0.5764, 0.42], ["O", 0.4018, 0.3228, 0.7879], ["Ti", 0.3667, 0.134, 0.0034], ["Hf", 0.1716, 0.9534, 0.8814], ["O", 0.0508, 0.6238, 0.7407], ["O", 0.2288, 0.7902, 0.9215], ["Ti", 0.7777, 0.2624, 0.8375], ["Hf", 0.5839, 0.3941, 0.4102], ["O", 0.0107, 0.4288, 0.5322], ["Ti", 0.6998, 0.5757, 0.7554], ["Ti", 0.4025, 0.4827, 0.8445], ["O", 0.6906, 0.2591, 0.2934], ["Hf", 0.6091, 0.7376, 0.4927], ["O", 0.3076, 0.9761, 0.2797], ["O", 0.9835, 0.3974, 0.8927], ["Ti", 0.6999, 0.0925, 0.3089], ["Ti", 0.3793, 0.9221, 0.6209], ["O", 0.2091, 0.7024, 0.5471], ["O", 0.5509, 0.5551, 0.8767], ["O", 0.2251, 0.9043, 0.6941], ["O", 0.1526, 0.3685, 0.7154], ["Ti", 0.6711, 0.7723, 0.9639], ["Hf", 0.1372, 0.9478, 0.1792], ["O", 0.769, 0.4061, 0.457], ["O", 0.27, 0.4677, 0.499], ["Hf", 0.9825, 0.4588, 0.7257], ["O", 0.265, 0.0048, 0.0444], ["Ti", 0.444, 0.9066, 0.227], ["Hf", 0.5161, 0.6392, 0.2312], ["O", 0.5378, 0.0453, 0.2688], ["Hf", 0.6433, 0.4591, 0.0219], ["Hf", 0.873, 0.5654, 0.463], ["Hf", 0.8795, 0.262, 0.5028], ["O", 0.8321, 0.5484, 0.6532], ["O", 0.7256, 0.6422, 0.3886], ["O", 0.9401, 0.7354, 0.5169], ["O", 0.0797, 0.5786, 0.0692], ["Hf", 0.8716, 0.9045, 0.4523], ["O", 0.5774, 0.4635, 0.2143], ["O", 0.7208, 0.8667, 0.5395], ["Ti", 0.3914, 0.3857, 0.1706], ["O", 0.9731, 0.5604, 0.3114], ["O", 0.4225, 0.7815, 0.1187], ["O", 0.2942, 0.2153, 0.6169], ["O", 0.1201, 0.1234, 0.2237], ["Hf", 0.252, 0.6798, 0.0616], ["O", 0.4345, 0.7827, 0.562], ["O", 0.8597, 0.2935, 0.6891], ["O", 0.8812, 0.1377, 0.896], ["O", 0.3764, 0.1992, 0.1625], ["O", 0.52, 0.0794, 0.9739], ["O", 0.2189, 0.248, 0.3958], ["O", 0.6327, 0.6548, 0.082], ["Ti", 0.2369, 0.2305, 0.7877], ["O", 0.7503, 0.9095, 0.2981], ["O", 0.2173, 0.3803, 0.1747], ["O", 0.0472, 0.2009, 0.5381], ["O", 0.8101, 0.0949, 0.1803], ["O", 0.5559, 0.3867, 0.591]]}, "structure_after_r2scan": {"lattice_angstrom": [[10.814, -0.158, 0.001], [-0.158, 10.975, 0.281], [0.001, 0.281, 11.112]], "sites_fractional": [["O", 0.9747, 0.8877, 0.8193], ["Hf", 0.1368, 0.0739, 0.6065], ["Hf", 0.07, 0.7773, 0.6746], ["O", 0.9909, 0.9281, 0.2973], ["Hf", 0.4805, 0.2141, 0.6428], ["O", 0.4365, 0.3158, 0.3265], ["O", 0.4597, 0.9881, 0.6851], ["Hf", 0.8413, 0.2804, 0.1561], ["O", 0.3651, 0.5546, 0.1758], ["O", 0.7475, 0.4386, 0.83], ["Ti", 0.8664, 0.9078, 0.1697], ["O", 0.5691, 0.6238, 0.6134], ["O", 0.2455, 0.2688, 0.9505], ["O", 0.2723, 0.007, 0.4942], ["O", 0.505, 0.831, 0.8768], ["Ti", 0.9403, 0.5917, 0.1624], ["O", 0.8086, 0.0919, 0.4545], ["O", 0.022, 0.2773, 0.1144], ["Ti", 0.5262, 0.9946, 0.838], ["O", 0.364, 0.6102, 0.7547], ["O", 0.758, 0.8862, 0.0261], ["Hf", 0.3889, 0.125, 0.3396], ["O", 0.5506, 0.7993, 0.2875], ["O", 0.7434, 0.708, 0.8167], ["O", 0.4755, 0.3869, 0.0049], ["O", 0.7258, 0.2868, 0.007], ["O", 0.0056, 0.958, 0.0529], ["O", 0.4875, 0.1338, 0.4863], ["O", 0.3913, 0.1252, 0.8401], ["O", 0.8882, 0.7451, 0.1623], ["Ti", 0.1769, 0.3768, 0.5482], ["Ti", 0.3725, 0.6317, 0.6007], ["Ti", 0.845, 0.9673, 0.893], ["O", 0.6215, 0.1798, 0.7723], ["O", 0.6952, 0.9489, 0.8213], ["O", 0.1716, 0.7795, 0.1859], ["O", 0.0033, 0.9508, 0.5773], ["Ti", 0.116, 0.2724, 0.2691], ["O", 0.9505, 0.2802, 0.3238], ["Hf", 0.1236, 0.4002, 0.0045], ["O", 0.823, 0.4718, 0.1203], ["O", 0.1303, 0.1167, 0.7863], ["O", 0.2706, 0.5217, 0.9546], ["O", 0.5604, 0.5753, 0.3779], ["O", 0.4, 0.3522, 0.7614], ["Ti", 0.365, 0.1324, 0.0072], ["Hf", 0.1343, 0.95, 0.8977], ["O", 0.0329, 0.6221, 0.7594], ["O", 0.2059, 0.7923, 0.9299], ["Ti", 0.7617, 0.2566, 0.8264], ["Hf", 0.6043, 0.3965, 0.3857], ["O", 0.0202, 0.4508, 0.5515], ["Ti", 0.6845, 0.5796, 0.7309], ["Ti", 0.4033, 0.4787, 0.8611], ["O", 0.7041, 0.2578, 0.2946], ["Hf", 0.6147, 0.7428, 0.4626], ["O", 0.3352, 0.9559, 0.2528], ["O", 0.9755, 0.3882, 0.9031], ["Ti", 0.7132, 0.0832, 0.3112], ["Ti", 0.3422, 0.8971, 0.599], ["O", 0.2367, 0.7429, 0.599], ["O", 0.5611, 0.5514, 0.863], ["O", 0.207, 0.9215, 0.7172], ["O", 0.1428, 0.3745, 0.7341], ["Ti", 0.6536, 0.7768, 0.9291], ["Hf", 0.1449, 0.9525, 0.1971], ["O", 0.7857, 0.4202, 0.4418], ["O", 0.2967, 0.4975, 0.5445], ["Hf", 0.9596, 0.4577, 0.7375], ["O", 0.2322, 0.0285, 0.0358], ["Ti", 0.4726, 0.9131, 0.1794], ["Hf", 0.5268, 0.638, 0.2015], ["O", 0.548, 0.047, 0.2744], ["Hf", 0.6555, 0.4586, 0.0062], ["Hf", 0.8992, 0.5739, 0.4624], ["Hf", 0.8756, 0.2595, 0.4944], ["O", 0.8207, 0.5567, 0.6387], ["O", 0.785, 0.6994, 0.3995], ["O", 0.9808, 0.733, 0.5245], ["O", 0.0808, 0.5685, 0.0736], ["Hf", 0.8754, 0.8809, 0.4581], ["O", 0.5807, 0.4539, 0.189], ["O", 0.7194, 0.8595, 0.5474], ["Ti", 0.4038, 0.3792, 0.1678], ["O", 0.9887, 0.5509, 0.3086], ["O", 0.4205, 0.7734, 0.1028], ["O", 0.2816, 0.2222, 0.6148], ["O", 0.1855, 0.1236, 0.2855], ["Hf", 0.2478, 0.6788, 0.0665], ["O", 0.4403, 0.7927, 0.5191], ["O", 0.8486, 0.2928, 0.6815], ["O", 0.8588, 0.1276, 0.8832], ["O", 0.3983, 0.2001, 0.1499], ["O", 0.492, 0.0141, 0.0224], ["O", 0.1915, 0.3434, 0.3952], ["O", 0.643, 0.6522, 0.0546], ["Ti", 0.2414, 0.2531, 0.7866], ["O", 0.7592, 0.9162, 0.3029], ["O", 0.2274, 0.3657, 0.1655], ["O", 0.0447, 0.2152, 0.5458], ["O", 0.8151, 0.0955, 0.1739], ["O", 0.5655, 0.35, 0.5567]]}, "run_times": ["r²SCAN and HSE06 on the channel's crystal in our DFT code (8 atoms): 8 s on 16 vCPUs (Intel Xeon).", "melt, quench and vibrations of the glass with PET-MAD, 6 runs (102 atoms): 2,140 to 2,190 s each on 4 vCPUs (AMD EPYC).", "r²SCAN relaxation of the glass in our DFT code, 6 runs (102 atoms): 198 to 529 s each on 16 vCPUs (AMD EPYC, Intel Xeon).", "levels of the glass in our DFT code, once with HSE06 and twice with dielectric-dependent PBE0, 6 runs (102 atoms): 435 to 1,007 s each on 16 vCPUs (AMD EPYC, Intel Xeon).", "melt and quench of the insulator on the channel with PET-MAD, 10 runs (276 atoms): 799 to 1,924 s each on 16 vCPUs (AMD EPYC, Intel Xeon).", "r²SCAN relaxation of the stack in our DFT code, 10 runs (372 atoms): 193 to 363 s each on 16 vCPUs (AMD EPYC, Intel Xeon)."]}